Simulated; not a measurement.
{"formula": "Sc2VGaN", "space_group": "P4/mmm", "property": "optical response and colour of a metal", "method": {"name": "r²SCAN", "program": "dft", "known_error": "In our tests on 21 metals, its reflectance near 633 nm missed the measured one by 4 percentage points in the median, but by 19 to 28 in copper, TiN and AuAl₂, and in an earlier test by 38 in VN."}, "notes": ["The spectrum is that of independent particles, without local fields or spin–orbit coupling. The free electrons' damping isn't calculated, but taken as 0.1 eV. The transitions between bands are smeared by 0.1 eV, and their lifetimes, which would smooth peaks and dips, are left out.", "A reflectance is a flat surface's at normal incidence, and the colour is that of its mirror reflection in daylight. They and ε are means over polarisations. The film is free-standing and has that mean ε, and the sunlight is AM1.5G. The sphere is far smaller than the wavelength, and a value for a range is a mean over photon energy. The dip is the lowest clear local minimum from 390 to 750 nm, and its place is only rough.", "These are the figures of the magnetic order that is given, and can change much with that order. The plasma energy and colour can be far off if the moments are false.", "The lowest plasmon is taken as the first energy at which ε₁ rises through zero with an ε₂ under 2, or under 5 if that zero is sharp. The strongest peak of energy loss can lie far higher. Over 8 eV ε₁ often grazes zero, so the plasmon can be many eV wide, and another zero could have counted. Its energy hasn't been tested against measurement.", "The remaining notes are on the crystal's structure and ground state.", "r²SCAN can give a metal moments that are too large, or that the real one lacks, and can choose the wrong order."], "structure": {"cell": {"a": 4.358, "c": 4.045}, "sites": [["Sc", "2e", 0, 0.5, 0.5], ["V", "1a", 0, 0, 0], ["Ga", "1c", 0.5, 0.5, 0], ["N", "1b", 0, 0, 0.5]], "relaxed_in": "r²SCAN", "starting_structure": "a calculated one from the Alexandria database"}, "values": {"unscreened_plasma_energy_of_free_electrons_eV": 2.55, "least_unscreened_plasma_energy_over_polarisations_eV": 2.42, "polarisation_of_plasmon_and_onset": "none, as they are those of the mean ε", "lowest_plasmon_eV": 14.8, "interband_onset_eV": null, "reflectance_percent": {"450 nm": 44, "550 nm": 56, "633 nm": 51, "650 nm": 50}, "permittivity_at_633_nm": {"ε1": 14, "ε2": 23}, "dip_in_reflectance": {"wavelength_nm": 470, "reflectance_percent": 43}, "interband_ε2": {"0.5 eV": 12, "0.75 eV": 22, "1 eV": 26, "1.25 eV": 20, "1.5 eV": 13, "2 eV": 24, "3 eV": 15, "5 eV": 7.1}, "colour_CIELAB": {"L*": 78, "a*": -4, "b*": 9, "C*": 10}, "sunlight_absorbed_by_an_opaque_piece_percent": 51, "daylight_through_a_10_nm_film_percent": 20, "width_of_hyperbolic_range_eV": 0.0, "absorption_of_a_small_sphere_in_water_um2_per_um3": {"400 to 700 nm": 13, "700 to 1350 nm": 5.0}, "mean_interband_ε2_from_800_to_2500_nm": 20}, "ground_state": {"method": "r²SCAN", "program": "dft", "energy_above_hull_meV_per_atom": 72, "magnetic_order": "antiferromagnetic"}, "notes_on_the_results": {"notes": ["The free electrons' plasma energy is 2.55 eV (2.6 across c and 2.4 along c). The mean ε₁ first rises through zero at 0.43 eV, but with an ε₂ of 19 that is too damped to count as a plasmon. The lowest zero that is sharp, or has little loss, is the plasmon at 14.80 eV.", "Up to 8 eV, the mean ε₂ of the transitions between bands has local peaks of 26 at 1.0 eV, 26 at 2.1 eV and 8.7 at 5.8 eV. It is already over 1 at 0.3 eV, the lowest energy that is looked at, so no onset is given. A clear window, in which it stays under 1 just above the plasmon, is looked for only where the plasmon lies under 5 eV.", "At 633 nm, depending on the polarisation, it reflects 49% across c and 56% along c, a contrast of 7 points.", "Between 0.5 and 5 eV, a small sphere of it in water absorbs with its most prominent peak at 1.44 eV, where its cross-section for each volume is 6.6 μm² per μm³ and ε is 2.9 + 14i for the polarisation that absorbs most. By 5 eV that cross-section has risen further, to 67. The sphere's plasmon needs ε₁ near −3.5 and a small ε₂.", "From 3.94 eV to 5.78 eV, ε₁ is negative for one polarisation and positive for another, and that is the widest of several such stretches. But to count as hyperbolic it has to be larger in size than ε₂ in both, and no such range is 0.05 eV wide. Within that stretch it comes nearest at 5.23 eV, where ε is −1.7 + 6.4i across c and 1.9 + 7.1i along c."]}, "run_times": {"this_property": ["r²SCAN single point with independent-particle optics (10 atoms, 768 k-points, 384-point k-mesh for the optics, 131 bands, k·p interpolation between the k-points, spin-polarised): 84 s on 16 vCPUs (Intel Xeon)."]}}